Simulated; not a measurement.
{"formula": "Rb2CoPdO4", "space_group": "Amm2", "property": "Bader charges", "method": {"name": "r²SCAN+U (U = 2.3 eV on Co), with Bader's analysis of the density", "program": "our DFT code", "known_error": "In our tests on over 100 crystals, our DFT code's and VASP's mean charges of an element differed by 0.01 e in the median, and by about 0.3 e at most, in perchlorates, where our DFT code's match a calculation with all the electrons."}, "notes": ["A Bader charge is not an oxidation state: in a salt it's usually smaller, and in an alloy it also counts how the atoms share the space.", "Our own script averages the atoms' charges, and gives any maximum of the density on a bond between two like atoms of a non-metal or metalloid to those atoms.", "The remaining notes are on the crystal's structure and ground state.", "In our tests on oxides, the gap in r²SCAN with a U missed measured ones by 0.5 eV on average, and was about as often too wide as too narrow.", "r²SCAN+U can choose the wrong magnetic order, or give one to a crystal that really has none."], "structure": {"cell": {"a": 5.689, "b": 4.839, "c": 11.908}, "sites": [["Rb", "2a", 0, 0, 0], ["Rb", "2b", 0.5, 0, 0.3842], ["Co", "2a", 0, 0, 0.6931], ["Pd", "2b", 0.5, 0, 0.6878], ["O", "4c", 0.2208, 0, 0.5861], ["O", "4c", 0.229, 0, 0.7949]], "relaxed_in": "r²SCAN+U (U = 2.3 eV on Co)", "starting_structure": "a calculated one from the Open Quantum Materials Database"}, "values": {"mean_charges_e": {"Rb": 0.87, "Co": 1.5, "Pd": 0.84, "O": -1.02}, "mean_basin_volumes_Å3": {"Rb": 27.3, "Co": 13.1, "Pd": 22.6, "O": 16.3}}, "ground_state": {"method": "r²SCAN+U", "program": "our DFT code", "energy_above_hull_meV_per_atom": 77, "magnetic_order": "antiferromagnetic"}, "notes_on_the_results": {"notes": ["The basins leave out 5% of the cell, where the density is under 0.001 electrons per bohr³."]}, "run_times": {"this_property": ["Our DFT code, r²SCAN+U single point with Bader charges (16 atoms, 120 k-points, spin-polarised): 44 s on 16 vCPUs (Intel Xeon)."]}}